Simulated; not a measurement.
{"formula": "Ba6Bi2SbP", "space_group": "P2_1/c", "property": "electric field gradients and quadrupole couplings", "method": {"name": "r²SCAN+rVV10", "program": "dft", "known_error": "In our tests on 74 crystals, 83 quadrupole couplings of various elements lay typically 10% from the measured ones, and within 25% four times in five, though small ones can be far off."}, "notes": ["The gradients are for atoms at rest. Vzz is the tensor's principal value of largest size. A coupling is the size of eQVzz/h, for the isotope's tabulated quadrupole moment Q (Stone, IAEA, INDC(NDS)-0833, 2021, and for Bi arXiv:2503.19488). A site's number counts its element's sites in the structure's order. The gradients are calculated with harder PAW data than usual, which can change the gradients at elements other than Bi by about a tenth.", "Spin–orbit coupling is left out, which can move the gradients at and beside Bi and Sb. In our tests it moved some heavy elements' by next to nothing, and Bi's in Bi₂Se₃ by over half.", "The remaining notes are on the crystal's structure and ground state.", "Without spin–orbit coupling, the gap in r²SCAN+rVV10 of a compound of Pb, Bi or Po can be far wider than the real one, as it is in PbTe and Bi₂Te₃.", "With spin–orbit coupling a gap in r²SCAN+rVV10 is usually too narrow, so it needn't be nearer the real one than the gap without."], "structure": {"cell": {"a": 8.42, "b": 9.091, "c": 14.648, "beta": 125.04}, "sites": [["Ba", "4e", 0.1304, 0.181, 0.4357], ["Ba", "4e", 0.2569, 0.6978, 0.4319], ["Ba", "4e", 0.3959, 0.0655, 0.2595], ["Bi", "4e", 0.2219, 0.0799, 0.7494], ["Sb", "2a", 0, 0, 0], ["P", "2d", 0.5, 0, 0.5]], "relaxed_in": "r²SCAN+rVV10", "starting_structure": "a calculated one from the Alexandria database"}, "values": {"sites": {"Ba1": {"Vzz_1e21_V_per_m2": -15.2, "asymmetry": 0.27, "isotope": "137Ba", "quadrupole_coupling_size_MHz": 86.7, "highest_NQR_line_MHz": 43.9}, "Ba2": {"Vzz_1e21_V_per_m2": -15.1, "asymmetry": 0.23, "isotope": "137Ba", "quadrupole_coupling_size_MHz": 86.3, "highest_NQR_line_MHz": 43.5}, "Ba3": {"Vzz_1e21_V_per_m2": 14.1, "asymmetry": 0.57, "isotope": "137Ba", "quadrupole_coupling_size_MHz": 80.3, "highest_NQR_line_MHz": 42.3}, "Bi": {"Vzz_1e21_V_per_m2": -14.2, "asymmetry": 0.5, "Vzz_axis": "towards a neighbouring Ba", "isotope": "209Bi", "quadrupole_coupling_size_MHz": 145, "highest_NQR_line_MHz": 23.6}, "Sb": {"Vzz_1e21_V_per_m2": 7.86, "asymmetry": 0.39, "isotope": "121Sb", "quadrupole_coupling_size_MHz": 103, "highest_NQR_line_MHz": 30.1}, "P": {"Vzz_1e21_V_per_m2": 1.55, "asymmetry": 0.48}}}, "ground_state": {"method": "r²SCAN+rVV10", "program": "dft", "energy_above_hull_meV_per_atom": 45, "magnetic_order": "none"}, "notes_on_the_results": {"notes": ["By Löwdin's projections, Bi's p orbital along the axis of Vzz holds 1.33 electrons, and the two across it 1.33 each on average. These counts move charge from anions to cations, so they compare only between sites with like neighbours, and to about 0.03 electron. In our tests an imbalance of under 0.2 electron followed the gradient poorly."]}, "run_times": {"this_property": ["r²SCAN+rVV10 single point with electric field gradients (20 atoms, 54 k-points, 800 eV cutoff): 70 s on 16 vCPUs (AMD EPYC).", "r²SCAN+rVV10 single point (20 atoms, 54 k-points): 34 s on 16 vCPUs (AMD EPYC).", "Together these used 28 vCPU-minutes."]}}